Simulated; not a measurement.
{"formula": "Ba2Rh4InSb3", "space_group": "P-4m2", "property": "magnetic ground state among collinear orders", "method": {"name": "r²SCAN", "program": "dft", "known_error": "On metals with no moment on V to Ni or in an f shell in our tests, it told rightly whether a magnet has a net moment or is an antiferromagnet in 4 of 7, gave moments to 7 of 18 that have no magnetic order, and made weak magnets' moments several times too large. Its competing phases and elements may have used any of our builds. Put on one zero, their energies agreed within 0.13 meV per atom in nine of ten, but about one magnetic run in fifty ended in another state."}, "notes": ["The moments are spins alone, and a site's is that within a sphere whose radius is about 0.4 of its atom's shortest bond.", "A label such as Rh1 counts that element's sites, in the structure's order.", "The values with spin–orbit coupling rest on a further run, with no atom moved and the spins started along c. All the others leave it out.", "The magnetic orders were compared without spin–orbit coupling, which is strong on Rh, and can change which is lowest."], "caution": "Some of these results are doubtful; see the notes after them.", "values": {"magnetic_order": "antiferromagnetic", "kind_of_order_is_decided_in_this_method": false, "net_moment_μB_per_formula_unit": 0.0, "site_moments_μB": {"Rh1": [0.36, -0.36], "Rh2": [0.34, -0.34]}, "with_spin_orbit": {"sizes_of_spin_moments_μB": {"Rh": {"from": 0.02, "to": 0.32}}}, "without_it_on_the_same_k_points": {"sizes_of_spin_moments_μB": {"Rh": {"from": 0.02, "to": 0.34}}}, "list_of_orders": [{"order": "the ground state's order (spins opposed in all of the Rh1–Rh1 pairs at 10.75 Å)", "energy_meV_per_magnetic_atom": -1.3}, {"order": "parallel spins", "energy_meV_per_magnetic_atom": 0}, {"order": "no moments", "energy_meV_per_magnetic_atom": 7.3}]}, "structure": {"cell": {"a": 4.639, "c": 10.754}, "sites": [["Ba", "2g", 0, 0.5, 0.2481], ["Rh", "1a", 0, 0, 0], ["Rh", "1b", 0.5, 0.5, 0], ["Rh", "2g", 0, 0.5, 0.6276], ["In", "1c", 0.5, 0.5, 0.5], ["Sb", "1d", 0, 0, 0.5], ["Sb", "2g", 0, 0.5, 0.8758]], "relaxed_in": "r²SCAN", "starting_structure": "a calculated one from the Alexandria database"}, "ground_state": {"method": "r²SCAN", "program": "dft", "energy_above_hull_meV_per_atom": 53}, "notes_on_the_results": {"notes": ["By their coarse meshes of k-points, the list's energies can be several meV off.", "The magnetic order is undecided, since the lowest states are too close to rank with confidence. One of them has a net moment of 0.7 μB per formula unit, and the values are for another. Spins are parallel out to 10.37 Å, and opposed in all of the Rh1–Rh1 pairs at 10.75 Å and in all of the Rh2–Rh2 pairs at 10.75 Å. The spins form alternating (001) layers, 10.8 Å apart. DFT often gives a metal weak moments that the real one lacks, so this one's may not be real.", "This is the lowest state found from 11 collinear starts. The list's distances and energies, per magnetic atom, are from rougher runs with fewer k-points, on the structure relaxed from parallel spins. With the full k-points, and relaxed only where that promised a gain, this state lies 0.5 meV per magnetic atom below parallel spins. Relaxing this order promised next to no gain, so its structure is the one to which the parallel start relaxed. The atoms that count as magnetic here are half of the Rh."]}}